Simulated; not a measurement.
{"formula": "PbIBr2", "space_group": "C2/m", "property": "spin–orbit splittings at the band edges", "method": {"name": "r²SCAN with spin–orbit coupling", "program": "dft", "known_error": "In our tests on 11 semiconductors with no atom heavier than tellurium, r²SCAN's split-off energies were typically 5% under the measured ones (in Carrier and Wei, arXiv:cond-mat/0403409), while its gaps are usually too narrow, and its spin splittings have had only one test against measurement (Sakano et al., arXiv:1205.3005)."}, "notes": ["The bands, and so the gap, were made self-consistent with spin–orbit coupling, with no atom moved.", "The crystal has an inversion, which with time reversal keeps every level twofold, so no band's spins are split.", "Coordinates of k are in the reciprocal axes of the conventional cell.", "The remaining notes are on the crystal's structure and ground state.", "The gap of a halide in r²SCAN+rVV10 is typically 25 to 35% too narrow, by our tests.", "With spin–orbit coupling a gap in r²SCAN+rVV10 is usually too narrow, so it needn't be nearer the real one than the gap without."], "structure": {"cell": {"a": 20.1, "b": 4.448, "c": 8.098, "beta": 117.97}, "sites": [["Pb", "4i", 0.2262, 0, 0.233], ["I", "4i", 0.0402, 0, 0.9034], ["Br", "4i", 0.1737, 0, 0.7835], ["Br", "4i", 0.3413, 0, 0.6326]], "relaxed_in": "r²SCAN+rVV10", "starting_structure": "a calculated one from the Alexandria database"}, "values": {"r²SCAN_gap_without_the_coupling_eV": 1.88, "r²SCAN_gap_with_the_coupling_eV": 1.71, "valence_top_at": "Γ", "conduction_bottom_at": "near k = (0.04, 0.33, −0.48)", "valence_spin_splitting_meV": 0, "valence_spin_splitting_coefficient_α_eV_Å": 0, "conduction_spin_splitting_meV": 0, "conduction_spin_splitting_coefficient_α_eV_Å": 0}, "ground_state": {"method": "r²SCAN+rVV10", "program": "dft", "energy_above_hull_meV_per_atom": 49, "magnetic_order": "none"}, "notes_on_the_results": {"notes": ["Without the coupling, neither edge is a threefold level that lies clear of the other bands, so no split-off energy is given."]}, "run_times": {"this_property": ["r²SCAN single point, 2 runs (8 atoms): 8 s (36 k-points) and 16 s (135 k-points) on 4 vCPUs (AMD EPYC).", "r²SCAN single point with band energies (8 atoms, 36 k-points, bands at 87 k-points): 9 s on 16 vCPUs (AMD EPYC).", "r²SCAN single point with band energies, 2 runs (8 atoms, 36 k-points): 12 s (bands at 26 k-points) and 31 s (bands at 71 k-points) on 4 vCPUs.", "r²SCAN+SOC single point with band energies (8 atoms, 36 k-points, with a search for the band edges over many further k-points): 20 s on 16 vCPUs (AMD EPYC).", "Together these used 12 vCPU-minutes."]}}